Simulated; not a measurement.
{"formula": "VWO4", "space_group": "Cmmm", "property": "vacancy", "of": {"defect": "W vacancy", "charge": 0}, "method": {"name": "r²SCAN+U (U = 1 eV on V and 3 eV on W) supercell, relaxed in a fixed cell", "program": "dft"}, "notes": ["Those differ slightly, which adds to the error of any difference between the runs, and can by itself fail a check.", "It is in a ferromagnetic supercell of 96 atoms that repeats every 11.1 Å.", "With a U, the energy of elemental W has a shift that is fitted to measured formation enthalpies.", "In the compound the chemical potential of W is at most its element's, and wherever it is lower, the vacancy costs less by as much.", "Only the neutral defect was calculated, though in a crystal with a gap a charged one may cost less.", "The values leave out spin–orbit coupling.", "The remaining notes are on the crystal's structure and ground state.", "The gap in r²SCAN+U may be too narrow, but a U on Mo or W can also open a gap in a crystal that is really a metal.", "The magnetic orders were compared without spin–orbit coupling, which is strong on W, and can change which is lowest.", "r²SCAN+U can choose the wrong magnetic order, or give one to a crystal that really has none."], "caution": "The crystal's structure or ground state is in some doubt; see the notes after the results.", "values": {"formation_energy_with_its_atom_put_in_its_element_eV": 3.27, "element_as": "W's fitted energy", "change_of_net_moment_muB": -6.0}, "structure": {"cell": {"a": 6.41, "b": 6.487, "c": 3.152}, "sites": [["V", "2a", 0, 0, 0], ["W", "2c", 0.5, 0, 0.5], ["O", "4h", 0.2034, 0, 0.5], ["O", "4i", 0, 0.305, 0]], "relaxed_in": "r²SCAN+U (U = 1 eV on V and 3 eV on W)", "starting_structure": "a guess, made by putting other elements into another crystal's structure, and relaxing or resizing it with learned potentials"}, "ground_state": {"method": "r²SCAN+U", "program": "dft", "energy_above_hull_meV_per_atom": 0, "magnetic_order": "ferromagnetic"}, "notes_on_the_results": {"notes": ["Relaxing moves the nearest atoms: 6 O by 0.13 to 0.26 Å outwards. The only distance that shortens by 0.4 Å or more, to under 3.6 Å, is O–V, from 2.05 to 1.64 Å.", "The crystal's gap in r²SCAN+U is 0.27 eV, and the vacancy leaves 1.0 holes in the valence band or near it. Electrons or holes crowd the band of so small a cell, and an estimate of that, 0.25 eV, has been taken off the energy. Even so, the vacancy's energy can lie 0.5 eV from a lone one's.", "If W's charge in the crystal is +5, as was assumed, its vacancy leaves five holes. A U can hold them on single atoms, so relaxations were started with them on chosen atoms, and with none chosen. In the lowest, they go partly to 2 W at 3.2 Å and 2 V at 3.6 Å from the empty site. The moment within those atoms' spheres is 0.1 to 0.8 μB, against 0.5 to 1.5 in the crystal. Of the four starts, two ended in that state. The start on 5 V at 3.6 Å ended with them partly on 2 W at 3.2 Å and 2 V at 3.6 Å, 0.03 eV higher. The start with none chosen ended with them partly on 2 W at 3.2 Å and 2 V at 3.6 Å, 0.07 eV higher. No start put a lone hole on a single anion. Other placements may be lower.", "The vacancy is set against the supercell relaxed without it, which lies 0.14 eV under the undistorted crystal. A learned potential (PET-OMat) gave DFT its first guess. It also pushed the atoms around this vacancy to look for other minima, and the lowest that it reached in that way led DFT to the form that counts. Such a search can miss a still lower one. Three further starting structures for DFT had a new bond or two between the vacancy's anions. Those gave no clearly lower form. Also relaxed: the same site from a starting structure with bonded anions, 0.29 eV higher (its largest move is O's 0.31 Å); the same site from its first guess, 0.42 eV higher (its largest move is O's 0.28 Å); the same site from a starting structure with bonded anions, 0.95 eV higher (its largest move is O's 0.27 Å); the same site from a starting structure with bonded anions, 2.66 eV higher.", "The remaining notes are on the crystal's structure and ground state.", "The gap depends on the magnetic order: on the k-points of the final runs in r²SCAN+U, an order with opposed spins at +10.0 meV per V or W atom has a gap about 0.6 eV wider than the given order's.", "A U works against bonds between atoms of Mo or W, and favours moments in their place. In this crystal, atoms of Mo or W have moments, and their polyhedra share edges or faces. Not all such neighbours really bond. But if these do, their moments, their couplings and the gap may be false, and a form with shorter bonds may be more stable. An oxide may also seem much more stable than it is: of 36 with such moments, the U lowered the energy above the hull in 28, and by over 100 meV per atom in 11."]}, "run_times": {"this_property": ["The learned potential PET-OMat, relaxations of a supercell with a vacancy (95 atoms, 1 defect position): 65 s on 16 vCPUs (Intel Xeon).", "r²SCAN+U single point, 8 runs (spin-polarised): from 99 s (95 atoms, 2×2×2 k-mesh) to 7.5 min (95 atoms, 45 k-points) on 16 vCPUs (AMD EPYC), summing to 34 min.", "r²SCAN+U single point, 2 runs (6 atoms, spin-polarised): 9 s (128 k-points) and 16 s (720 k-points) on 4 vCPUs (AMD EPYC).", "r²SCAN+U relaxation in a fixed cell, 18 runs (2×2×2 k-mesh, spin-polarised): from 2.9 min (96 atoms, 8 steps) to 14 min (95 atoms, 21 steps) on 16 vCPUs, summing to 2.5 h.", "r²SCAN+U relaxation in a fixed cell (95 atoms, 2×2×2 k-mesh, spin-polarised, 15 steps): 34 min on 16 vCPUs (AMD EPYC).", "Together these used 58 vCPU-hours.", "Its runs, timed or not, include those on the perfect crystal, but not any shared ones behind its element's energy."]}}